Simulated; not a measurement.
{"formula": "Li2Ac3Tl4", "space_group": "C2/m", "property": "orbital make-up of the electronic states", "method": {"name": "r²SCAN, with Löwdin's projections of the states", "program": "our DFT code", "known_error": "In our tests on 61 crystals, our DFT code and VASP agreed within 0.05 eV on a centre and 1 point on a share nine times in ten, but another choice of orbitals often changes a share by 10 to 60% of itself, and typically moves a centre by 0.1 eV, or by 0.3 for an early metal's d and 0.7 for a metal's p."}, "notes": ["Our DFT code projects the states on free atoms' orbitals, made orthogonal by Löwdin's method, and our own script averages over energy, so counts and shares are approximate.", "A shell's centre is the mean energy of the middle 80% of its filled states, over all its element's atoms, and its marks are the means around their 10% and 90% points. Its count includes its share of the bonds, so a formally empty shell has one too.", "Energies are from the Fermi level, and states are counted down to −12 eV, or −17 for Ac 6d, Tl 6s and Tl 6p. A shell may have gaps between its marks, so its centre is a mean and needn't be a level. Weight in a distant band can pull a mark far out, and the centre too.", "Densities of states are of both spins, and are converged to about 5%, except beside narrow peaks and in dips. Those at the Fermi level are averaged over about 0.1 eV, so beside a steep edge they take in its tail.", "The rest of the states lies in shells that aren't named, such as most elements' outer s, or in no orbital, as between the atoms. Most metals' empty p shells aren't projected on, so their neighbours' counts and shares take in part of that weight.", "The d shell of Ac is wide enough to take in part of the neighbours' states, so its weight in the filled states and at the Fermi level can be too high.", "The f shell of Ac is empty in the free atom, so its count is mixed in from other states, and its weight in the filled states and at the Fermi level depends much on the projection.", "These states are calculated without spin–orbit coupling, which would split Tl 6p."], "caution": "The crystal's structure or ground state is in some doubt; see the notes after the results.", "structure": {"cell": {"a": 11.885, "b": 5.091, "c": 9.84, "beta": 113.24}, "sites": [["Li", "4i", 0.3916, 0, 0.72], ["Ac", "2a", 0, 0, 0], ["Ac", "4i", 0.3354, 0, 0.3428], ["Tl", "4i", 0.0487, 0, 0.371], ["Tl", "4i", 0.2644, 0, 0.914]], "relaxed_in": "r²SCAN", "starting_structure": "a calculated one from the Open Quantum Materials Database"}, "values": {"filled_shells": {"Ac 6d": {"electrons_per_atom": 2.1, "centre_eV": -2.06, "lower_mark_eV": -7.3, "upper_mark_eV": -0.3}, "Ac 5f": {"electrons_per_atom": 0.3, "centre_eV": -2.51, "lower_mark_eV": -7.7, "upper_mark_eV": -0.4}, "Tl 6s": {"electrons_per_atom": 1.3, "centre_eV": -6.65, "lower_mark_eV": -8.0, "upper_mark_eV": -4.7}, "Tl 6p": {"electrons_per_atom": 2.2, "centre_eV": -1.74, "lower_mark_eV": -7.6, "upper_mark_eV": -0.5}}, "states_at_the_fermi_level_per_eV_per_atom": 0.45, "mean_states_per_eV_per_atom_in_ranges_from_the_fermi_level": {"−1.5 to 0 eV": 0.67, "−0.3 to 0 eV": 0.39, "0 to 0.3 eV": 0.57, "0 to 1.5 eV": 0.57}, "shares_at_the_fermi_level_percent": {"Ac 6d": 56, "Tl 6p": 29, "Ac 5f": 5, "Tl 6s": 2, "the rest": 8}, "states_at_the_fermi_level_per_eV_per_atom_of_its_element": {"Ac 6d": 0.76, "Ac 5f": 0.067, "Tl 6s": 0.018, "Tl 6p": 0.3}}, "ground_state": {"method": "r²SCAN", "program": "our DFT code", "energy_above_hull_meV_per_atom": 7, "magnetic_order": "ferromagnetic", "kind_of_order_is_decided_in_this_method": false}, "notes_on_the_results": {"notes": ["Within 1.5 eV of the Fermi level the density of states, per eV and atom and averaged over about 0.1 eV, is highest (0.95) at −0.80 eV. It stays above half of that from −2.12 to −0.38 eV, which reaches beyond those 1.5 eV. Within 1.5 eV of the Fermi level it is lowest (0.38) at −0.20 eV.", "The remaining notes are on the crystal's structure and ground state.", "The magnetic order is undecided, since the lowest states are too close to rank with confidence. DFT often gives a metal weak moments that the real one lacks, so this one's may not be real."]}, "run_times": {"this_property": ["Our DFT code, r²SCAN single point with density of states, 2 runs (9 atoms, 15×15×15 k-mesh for the density of states, spin-polarised): 2.7 min (8×8×8 k-mesh) and 16 min (12×12×12 k-mesh) on 16 vCPUs."]}}